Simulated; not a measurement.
{"formula": "C40H24N2Ni2O10", "space_group": "P-1", "property": "Bader charges", "method": {"name": "r²SCAN+rVV10, with Bader's analysis of the density", "program": "our DFT code", "known_error": "In our tests on over 100 crystals, our DFT code's and VASP's mean charges of an element differed by 0.01 e in the median, and by about 0.3 e at most, in perchlorates, where our DFT code's match a calculation with all the electrons."}, "notes": ["Sites are numbered by element in the order of the structure's list, and are given only where an element's atoms differ by 0.05 e or more.", "A Bader charge is not an oxidation state: in a salt it's usually smaller, and in an alloy it also counts how the atoms share the space.", "Our own script averages the atoms' charges, and gives any maximum of the density on a bond between two like atoms of a non-metal or metalloid to those atoms.", "The remaining notes are on the crystal's structure and ground state.", "Without a U, the gap in r²SCAN+rVV10 of a compound with moments on an open d shell can be several times too narrow.", "r²SCAN+rVV10 can choose the wrong magnetic order, or give one to a crystal that really has none."], "structure": {"cell": {"a": 9.385, "b": 9.114, "c": 11.758, "alpha": 74.42, "beta": 79.31, "gamma": 65.23}, "sites": [["N", "2i", 0.241, 0.0232, 0.2619], ["H", "2i", -0.0059, 0.4413, 0.8868], ["H", "2i", 0.0851, 0.7017, 0.23], ["H", "2i", 0.0631, 0.1877, 0.1558], ["H", "2i", 0.2544, 0.3673, 0.4875], ["H", "2i", 0.2327, 0.1816, 0.9709], ["H", "2i", 0.2592, 0.3113, 0.2849], ["H", "2i", 0.2773, 0.5298, 0.1086], ["H", "2i", 0.3433, 0.4961, 0.6051], ["H", "2i", 0.3779, 0.1619, 0.8227], ["H", "2i", 0.4334, 0.8595, 0.3531], ["H", "2i", 0.4855, 0.1518, 0.4075], ["H", "2i", 0.485, 0.4062, 0.9364], ["Ni", "2i", 0.0937, 0.0244, 0.4088], ["C", "2i", 0.0061, 0.3455, 0.7349], ["C", "2i", 0.0365, 0.2317, 0.5571], ["C", "2i", 0.0506, 0.4234, 0.7996], ["C", "2i", 0.0795, 0.3251, 0.6223], ["C", "2i", 0.173, 0.4777, 0.7537], ["C", "2i", 0.1878, 0.1116, 0.1562], ["C", "2i", 0.1991, 0.3826, 0.5752], ["C", "2i", 0.2234, 0.5494, 0.8306], ["C", "2i", 0.237, 0.8174, 0.6224], ["C", "2i", 0.2472, 0.4561, 0.6412], ["C", "2i", 0.2854, 0.1064, 0.0523], ["C", "2i", 0.3649, 0.5922, 0.7923], ["C", "2i", 0.3643, 0.3383, 0.2624], ["C", "2i", 0.3739, 0.7167, 0.6946], ["C", "2i", 0.3732, 0.4622, 0.1654], ["C", "2i", 0.395, 0.9282, 0.2661], ["C", "2i", 0.4461, 0.006, 0.0546], ["C", "2i", 0.4924, 0.5028, 0.8611], ["C", "2i", 0.4903, 0.2497, 0.3322], ["C", "2i", 0.4996, 0.9172, 0.166], ["O", "2i", 0.0624, 0.8293, 0.389], ["O", "2i", 0.1022, 0.8314, 0.6732], ["O", "2i", 0.1054, 0.2138, 0.4557], ["O", "2i", 0.16, 0.56, 0.9306], ["O", "2i", 0.265, 0.8816, 0.516]], "relaxed_in": "r²SCAN+rVV10", "starting_structure": "a measured one from the Crystallography Open Database"}, "values": {"mean_charges_e": {"N": -1.31, "H": 0.09, "Ni": 1.27, "C": 0.25, "O": -1.22}, "charges_of_unlike_sites_e": {"H1": 0.12, "H2": 0.09, "H3": 0.14, "H4": 0.09, "H5": 0.08, "H6": 0.09, "H7": 0.09, "H8": 0.06, "H9": 0.08, "H10": 0.12, "H11": 0.07, "H12": 0.06, "C1": -0.02, "C2": 1.7, "C3": -0.05, "C4": -0.03, "C5": -0.04, "C6": 0.53, "C7": -0.02, "C8": 1.03, "C9": 1.7, "C10": -0.04, "C11": -0.01, "C12": -0.05, "C13": -0.03, "C14": -0.02, "C15": -0.04, "C16": 0.53, "C17": -0.01, "C18": -0.03, "C19": -0.04, "C20": -0.02, "O1": -1.24, "O2": -1.23, "O3": -1.23, "O4": -1.19, "O5": -1.24}, "mean_basin_volumes_Å3": {"N": 12.8, "H": 6.2, "Ni": 9.2, "C": 10.3, "O": 15.9}}, "ground_state": {"method": "r²SCAN+rVV10", "program": "our DFT code", "energy_above_hull_meV_per_atom": 213, "magnetic_order": "antiferromagnetic"}, "notes_on_the_results": {"notes": ["The basins leave out 13% of the cell, where the density is under 0.001 electrons per bohr³.", "The remaining notes are on the crystal's structure and ground state.", "Its volume ends 5% smaller than in the measured structure from which it began. The calculation leaves out thermal and zero-point expansion."]}, "run_times": {"this_property": ["Our DFT code, r²SCAN+rVV10 single point with Bader charges (78 atoms, 48 k-points, spin-polarised): 4.8 min on 16 vCPUs (AMD EPYC)."]}}